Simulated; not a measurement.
{"film": "amorphous SiOₓ with x = 1.5", "guest": "Mg", "method": "Plane-wave PAW DFT in our DFT code, at Γ, in fixed periodic cells with one added atom of the guest. Many starts were proposed by a learned potential, and r²SCAN found every structure here, with a cutoff of 330 eV, coarse grids and a held total spin. Energies are single points at those structures, with a free spin and the program's search for lower electronic states, in r²SCAN, r²SCAN+rVV10 and PBEsol at 570 eV, and in HSE06 and DD-PBE0 at 510 eV. (The cutoffs are smooth, and the program's warnings quote their upper ends, 10% higher.) Another method may prefer another site, spin or path than r²SCAN's. DD-PBE0 is PBE0 with 1/ε∞ of exact exchange, here 0.39. A full shell with a wide gap was tested for a magnetic state only in r²SCAN. There is no spin–orbit coupling, and no thermal or zero-point term. A cell's highest filled and lowest empty Kohn–Sham levels are given where they lie at the guest, shifted for its images, which can put them outside the gap.", "cells": "The film is modelled by 5 periodic cells, with no surface, which were chosen from 12 for a low energy and a wide gap. Each was built from chosen groups, with no dangling bond, by Wooten, Winer and Weaire's bond switching on our own rough springs, at a chosen 2.2 g/cm³, so its chemistry is assumed, and a deposited film has more defects. The learned potential PET-MAD-S 1.6 then relaxed each, with or without a brief anneal, and kept whichever of 60 or more local disturbances lowered it, and r²SCAN+rVV10 relaxed it to zero stress. This record uses 2 of them.", "check_against_measurements": "We found no measured energy of solution or charge level to check these against. Ten ions' bonds in silica, two silicate glasses and As₂Se₃ were a mean of 3.7% from those in X-ray absorption, and mostly too long, which missed our mark of 3%. The measured ions have compensating charges nearby, which these lack, and six are in a glass of another composition.", "known_errors": "Cells scatter by a median 0.14 eV, and in 10 trials another seed's first search moved the stablest energy by a mean of 0.15 eV (each about 6% of a typical one), and at worst by 0.65 eV. In cells four times as large, 9 energies at charge +1 moved by a mean of 0.02 eV (about 1%), 16 at +2 by 0.10 eV (2%), and 10 at higher charges by 0.25 eV (5%), and at worst by 0.53 eV. About a tenth of charged sites have a potential that is centred away from the guest, and can be further off. VASP's r²SCAN, at the same structures, differed from 21 energies of solution by a mean of 0.04 eV (1.5%). A search twice as hard found a site over 0.1 eV lower for 16 of 81 charges, and ended that much higher for 3. Real films have rarer and deeper sites, and other defects, than a few small cells do, and their density may differ.", "film_alone": {"atoms_in_a_cell": {"Si": 44, "O": 66}, "density_g_per_cm3": 2.22, "r²SCAN_permittivity_at_Γ_as_a_median_of_three_cells": {"static": 4.45, "optical": 2.58}, "gap_at_Γ_eV": {"r²SCAN": 3.25, "r²SCAN+rVV10": 3.2, "PBEsol": 2.83, "HSE06": 4.02, "DD-PBE0": 5.84}}, "definitions": "An energy of solution is that of moving one atom from its own crystal (hcp Mg, relaxed in each semilocal method on a dense mesh), or from the vacuum, to the lowest site found in a cell. Any electrons go to or from the middle of that method's gap. A real contact sets another Fermi level, and each eV higher adds the charge × 1 eV, so a negative energy needn't mean that the metal dissolves. A charge is the whole cell's, and needn't be the guest's oxidation state. Its images are corrected by Kumagai and Oba's scheme. Charges from 0 to +2 were tried. A learned potential relaxed over 100 starts in a cell, in its voids and its bonds, and at each charge r²SCAN relaxed the lowest few and some others. In cell 1 r²SCAN also started from low sites found there for Co. The guest replaces no atom, so a slow reaction with the film could end lower. A charge has values only if r²SCAN leaves no loose electron, hole or spin in the film in at least half of the cells, though the film's own bonds may take up or give a pair of electrons. A level under 0 or over the gap lies in a band. Two of the film's atoms count as bonded up to 0.33 Å over their covalent radii's sum, unless both are Si, Ge, B or P and they share two or more N, O or C neighbours. A bond is listed as broken or made only if their distance also changes by over 0.5 Å, and a metal's contacts with metals, Si or Ge aren't listed.", "stablest_charge_at_mid-gap": {"r²SCAN": "0", "r²SCAN+rVV10": "0", "PBEsol": "0", "HSE06": "0", "DD-PBE0": "0"}, "mean_charge_levels_over_the_valence_edge_eV": {"r²SCAN": {"+2/+1": 1.23, "+1/0": 1.3}, "r²SCAN+rVV10": {"+2/+1": 1.21, "+1/0": 1.28}, "PBEsol": {"+2/+1": 0.99, "+1/0": 1.14}, "HSE06": {"+2/0": 1.71}, "DD-PBE0": {"+2/0": 2.7}}, "methods_agree_on": {"the_stablest_charge": true, "the_sign_from_its_crystal": true, "the_sign_from_the_free_atom": true}, "by_charge": {"0": {"mean_from_its_crystal_eV": {"r²SCAN+rVV10": 0.76, "PBEsol": 0.89}, "mean_from_the_free_atom_eV": {"r²SCAN+rVV10": -1.06, "PBEsol": -0.82, "HSE06": -0.43, "DD-PBE0": -0.4}, "r²SCAN_lowest_sites": {"cell 1": {"from_its_crystal_eV": 0.77, "film's_bonds_changed": {"broken": {"Si–O": 1}}, "neighbours_Å": "O 1.82, O 2.00, O 2.12, O 2.15, O 2.34, O 2.55", "cell's_moment_μB": 0, "highest_filled_level": {"over_the_film's_valence_edge_eV": 0.35, "share_on_the_guest": 0.01}}, "cell 2": {"film's_bonds_changed": {"broken": {"Si–Si": 1, "Si–O": 1}, "made": {"Si–O": 1}}, "neighbours_Å": "O 1.97, O 2.04, O 2.11, Si 2.53", "cell's_moment_μB": 0}}}, "+1": {"r²SCAN_lowest_sites": {"cell 1": {"charge_correction_in_that_eV": 0.4, "film's_bonds_changed": {"broken": {"Si–Si": 1, "Si–O": 1}, "made": {"Si–O": 1, "Si–Si": 1}}, "neighbours_Å": "O 2.08, O 2.15, O 2.32", "cell's_moment_μB": 1.0, "guest's_Hirshfeld_moment_μB": 0.35}, "cell 2": {"charge_correction_in_that_eV": 0.36, "film's_bonds_changed": "none", "neighbours_Å": "O 2.04, O 2.11, O 2.13, O 2.21, Si 2.85", "cell's_moment_μB": 1.0, "guest's_Hirshfeld_moment_μB": 0.18, "highest_filled_level": {"over_the_film's_valence_edge_eV": 0.45, "share_on_the_guest": 0.22}}}}}, "doubts": ["Some of these results are doubtful; see the notes after them."], "notes_on_the_results": {"doubts": ["No lower charge than the stablest was tried.", "At charge 0 in cell 2, the film ends 0.55 eV lower in r²SCAN once the guest is taken out again, and that gain isn't counted.", "At charge +1 in cell 1, the film ends 0.75 eV lower in r²SCAN once the guest is taken out again, and that gain isn't counted.", "At charge +2 in cell 1, the film ends 0.75 eV lower in r²SCAN once the guest is taken out again, and that gain isn't counted."]}, "run_times": ["the guest's starting places, by geometry alone, 2 runs: 19 to 22 s each on 4 vCPUs (Intel Xeon).", "relaxations with a learned potential, and not DFT, 12 runs (111 atoms): 4 to 26 s each on one shared H100.", "relaxations at each charge, in r²SCAN at the searches' cutoff, in our DFT code, 2 runs (111 atoms): 1,171 to 1,719 s each on 8 vCPUs (AMD EPYC, Intel Xeon).", "relaxations at each charge, in r²SCAN at the searches' cutoff, in our DFT code, 3 runs (111 atoms): 42 to 124 s each on 4 vCPUs (AMD EPYC 9755).", "single points in r²SCAN, then r²SCAN+rVV10, then PBEsol, with the search for lower states, in our DFT code, 8 runs (110 to 111 atoms): 56 to 257 s each on 8 vCPUs (AMD EPYC, Intel Xeon).", "single points in HSE06, then DD-PBE0, with the search for lower states, in our DFT code, 2 runs (110 atoms): 13 to 14 s each on one H200.", "relaxations of the film with the guest taken out, in r²SCAN at the searches' cutoff, in our DFT code, 2 runs (110 atoms): 228 to 563 s each on 4 vCPUs (AMD EPYC, Intel Xeon).", "single points in r²SCAN, with the search for lower states, in our DFT code, 2 runs (110 atoms): 104 to 363 s each on 8 vCPUs (Intel Xeon).", "single points in HSE06, then DD-PBE0, with the search for lower states, in our DFT code, 6 runs (111 atoms): 17 to 25 s each on one H100.", "the free atom in r²SCAN, in our DFT code (1 atoms): 39 s on 8 vCPUs (AMD EPYC).", "the free atom in r²SCAN+rVV10, in our DFT code (1 atoms): 51 s on 8 vCPUs (AMD EPYC).", "the free atom in PBEsol, in our DFT code (1 atoms): 7 s on 8 vCPUs (AMD EPYC).", "the free atom in HSE06, in our DFT code (1 atoms): 27 s on 8 vCPUs (AMD EPYC).", "the free atom in DD-PBE0, in our DFT code (1 atoms): 55 s on 8 vCPUs (Intel Xeon).", "the guest's own crystal, relaxed in r²SCAN, in our DFT code (2 atoms): 18 s on 8 vCPUs (AMD EPYC).", "the guest's own crystal, relaxed in r²SCAN+rVV10, in our DFT code (2 atoms): 13 s on 8 vCPUs (AMD EPYC).", "the guest's own crystal, relaxed in PBEsol, in our DFT code (2 atoms): 9 s on 8 vCPUs (AMD EPYC)."]}